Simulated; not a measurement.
{"formula": "Ca2Cu2Zn", "space_group": "Immm", "property": "plasma frequency and Fermi velocity", "method": {"name": "r²SCAN", "program": "The DFT code and BoltzTraP2 26.3.1", "known_error": "In our tests on 28 metals, its plasma frequencies missed the measured ones by 13% in the median and were mostly too high, most of all in the magnets Fe and FeSn, at 1.7 and 2.6 times the measured."}, "notes": ["BoltzTraP2 interpolated the bands from 903 irreducible k-points. The sums over the Fermi surface are at 300 K, without spin–orbit coupling. The plasma frequency is Drude's, unscreened. All electrons are taken to have one mean free path λ, which isn't calculated. Correlations that make electrons heavier are left out."], "structure": {"cell": {"a": 4.254, "b": 5.37, "c": 9.052}, "sites": [["Ca", "4i", 0, 0, 0.307], ["Cu", "4g", 0, 0.2474, 0], ["Zn", "2b", 0, 0.5, 0.5]], "relaxed_in": "r²SCAN", "starting_structure": "a calculated one from the Alexandria database"}, "values": {"plasma_frequency_eV": 5.02, "rms_fermi_velocity_1e5_m_per_s": 6.0, "resistivity_times_mean_free_path_1e-16_ohm_m2": 12.7, "lowest_plasma_frequency_eV": 3.65, "highest_plasma_frequency_eV": 6.18, "resistivity_times_mean_free_path_along_best_axis_1e-16_ohm_m2": 8.72, "resistivity_times_mean_free_path_along_worst_axis_1e-16_ohm_m2": 21.1}, "ground_state": {"method": "r²SCAN", "program": "dft", "energy_above_hull_meV_per_atom": 2, "magnetic_order": "none"}, "notes_on_the_results": {"notes": ["The plasma frequency is 6.18 eV along a, 4.90 along b and 3.65 along c, with a root mean square of 5.02. On their own k-mesh, these sums have 0.55 states per eV and atom at the Fermi level.", "The resistivity times λ is 8.72 × 10⁻¹⁶ Ω m² along a, 13.4 along b and 21.1 along c, with a harmonic mean of 12.7."]}, "run_times": {"this_property": ["r²SCAN single point with band energies, 4 runs (5 atoms, 480 k-points): from 14 s (bands at 130 k-points) to 26 s (bands at 320 k-points) on 4 vCPUs (AMD EPYC), summing to 78 s.", "r²SCAN single point with band energies (5 atoms, 480 k-points, bands at 903 k-points): 5 s on 16 vCPUs (AMD EPYC).", "BoltzTraP2, band interpolation and Boltzmann transport, 3 runs (5 atoms, 4 bands): from 6 s (130 irreducible k-points) to 9 s (903 irreducible k-points) on 4 vCPUs (AMD EPYC), summing to 22 s.", "Together these used 8.0 vCPU-minutes."]}}